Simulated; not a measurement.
{"film": "amorphous In–Ga oxide (In:Ga = 1:1)", "defect": "one H in an oxygen vacancy", "method": "Plane-wave PAW DFT in VASP 6.6.1, with the potentials In_d, Ga_d_GW, Zn, O and H, at 450 eV, in a periodic amorphous cell of about 72 metal atoms, made self-consistent at the one k-point (¼, ¼, ¼). Each run begins with a rough one in PBEsol, which in a charged cell gives a BRMIX warning, as it starts from neutral atoms. Every run is a single point at a structure that r²SCAN relaxed in our DFT code, in a cell that a learned potential had quenched. A defect's structure is a minimum from a search about one site. It needn't be the lowest there, nor its charge the stable one. The cell has one defect for about 100 O, and a uniform background cancels any charge. Its O are matched to the perfect film's by the least movement, which also names any vacant site, and a distance from the defect is from the nearest of that site and its H. r²SCAN and LAK are meta-GGAs, and HSE06 is a screened hybrid. A quadrupole coupling, as NMR sees it, is C_Q = eQV_zz/h, where V_zz is the largest principal value in size of the electric field gradient at the nucleus, with the atoms at rest and no spin. η is that tensor's asymmetry, from 0 to 1, and near 1 the sign of C_Q means little. Q is 2.85783 for ²H, −25.58 for ¹⁷O, 772 for ¹¹⁵In, 107 for ⁷¹Ga and 122 for ⁶⁷Zn, in mb (Pyykkö, Mol. Phys. 116, 1328, 2018), the last good to 8%. The cores are frozen, so their polarisation is left out. The atoms described are any H, any hydroxyl's O, the nearest metal to any H on metal and, where electrons are trapped, the nearby metal or pair of metals whose spheres gain most s electrons in r²SCAN. Beside an H, those must also match the metals that hold the electrons in our DFT code. If that leaves no O or no metal, the most changed one is added, which is that within 4 Å whose 1s level the defect moves most, up or down. In, Ga and Zn count as bonded to O within 2.65, 2.35 and 2.5 Å, and to H within 2.45, 2.2 and 2.25, and H to O within 1.3.", "film's_making": "The film is modelled by 8 cubic, periodic and stoichiometric cells of 180 atoms, with no surface and no hydrogen of their own. A learned potential cooled each from a melt, at 10 K/ps from 1,900 to 700 K, at no pressure. r²SCAN relaxed the cells to zero pressure, though a cube keeps a shear stress of about 1 GPa, and aged them: it put a vacancy (neutral, and +2) or a proton at each O, or a hydride beside each metal atom, relaxed, undid that and relaxed again, and kept any form that was over 0.04 eV lower with no O–O or metal–metal bond. A wider search can still find lower ones. A sputtered or ALD film isn't made so, and its structure may differ.", "known_errors": "Against PySCF's r²SCAN with all electrons in 11 small molecules, the gradients at In, Ga and Zn were on average 10 to 12% too small with the usual potentials, and 2 to 4% with semicore ones, which free the next s and p shells. With either they were about 4% too small at O, and 3% too large at H. In four cells of amorphous InGaZnO₄, semicore potentials raised In's by 10%, Ga's by 9% and Zn's by 4%. No value here is corrected for that. In five defects' cells with the usual potentials, a cutoff of 600 eV or four k-points moved an element's in r²SCAN by under 1% on average. No larger cell was tried, and no second code has repeated a film.", "lab_check": "Against seven measured couplings of Zn, Ga and O in crystalline oxides and hydroxides, r²SCAN's median miss was 20%, which misses our bar of 15%, LAK's 20% and HSE06's 18%. r²SCAN's were 20 to 26% too small at three Ga, 43% at the one Zn, and up to 17% too large at three O. With semicore potentials, which we tried afterwards, its median miss was 18%. We found none at In or H, or in a film.", "series": "Quadrupole couplings: single H atoms in oxygen vacancies in amorphous In–Ga oxide (In:Ga = 1:1)", "cell": {"name": "cell 3, site 149", "atoms_with_no_defect": "In36 Ga36 O108", "side_Å": 13.2, "film's_density_g/cm³": 6.02}, "charge": "+1", "hydrogen_is": "H on metal", "metals_about_the_vacant_site_in_the_perfect_film": "InGa3", "atoms_within_4_Å_of_the_defect_or_described_below,_by_their_numbers_in_this_cell,_xyz_in_Å": "the vacant site: -0.32 -0.16 -0.05; H 179: 0.00 0.00 0.00; Ga 68: 0.64 -0.99 1.20; In 19: 0.07 1.19 -1.51; Ga 53: -0.73 -2.23 -1.36; O 143: -0.46 -0.84 -2.50; O 82: 0.49 -2.61 -0.01; O 107: -2.04 1.13 -1.53; O 121: 0.88 0.51 2.43; O 103: 1.53 2.17 -0.16; O 113: -0.82 -1.78 2.02; Ga 48: -2.39 1.53 0.20; Ga 69: 0.70 2.15 1.57; O 157: -1.09 2.23 1.25; O 160: 2.50 -1.04 0.82; O 120: -2.28 -2.52 -0.44; O 106: -3.31 0.09 0.94; In 31: -2.23 -0.57 2.86; O 122: 1.46 1.73 -2.94; O 126: 3.18 -0.09 -2.01; In 23: 3.53 1.28 -0.56; O 128: -0.33 3.37 -1.93; In 29: -2.23 0.14 -3.44; In 0: -1.47 -3.71 1.11; In 17: 2.55 -2.96 -0.27", "nuclei": [{"nucleus": "²H of atom 179", "is": "an H on metal", "neighbours_(and_how_many_O_each_metal_has)": "Ga at 1.68 Å (4 O), In at 1.92 Å (5 O); nearest O at 2.63 and 2.65 Å", "C_Q_MHz": {"r²SCAN": 0.08, "LAK": 0.083, "HSE06": 0.083}, "η": {"r²SCAN": 0.03, "LAK": 0.04, "HSE06": 0.03}}, {"nucleus": "¹⁷O of atom 107", "is": "the most changed O within 4 Å", "neighbours_(and_how_many_O_each_metal_has)": "Ga at 1.81 Å (4 O), In at 2.11 Å (5 O), In at 2.16 Å (5 O)", "from_the_defect_Å": 2.61, "in_the_perfect_film": "Ga at 1.84 Å (4 O), In at 2.15 Å (5 O), In at 2.18 Å (6 O)", "moved_from_there_Å": 0.1, "in_the_perfect_film_in_r²SCAN": {"C_Q_MHz": 4.66, "η": 0.91}, "C_Q_MHz": {"r²SCAN": 5.84, "LAK": 5.42, "HSE06": 6.1}, "η": {"r²SCAN": 0.67, "LAK": 0.7, "HSE06": 0.66}}, {"nucleus": "⁷¹Ga of atom 68", "is": "the nearest metal to an H on metal", "neighbours": "O at 1.85, 1.90, 1.95 and 2.02 Å; H at 1.68 Å; nearest metal In at 3.11 Å", "from_the_defect_Å": 1.68, "in_the_perfect_film": "O at 1.86, 1.89, 1.90, 1.94 and 2.05 Å; nearest metal Ga at 3.00 Å", "moved_from_there_Å": 0.12, "in_the_perfect_film_in_r²SCAN": {"C_Q_MHz": -18.2, "η": 0.67}, "C_Q_MHz": {"r²SCAN": -20.3, "LAK": -20.4, "HSE06": -21.3}, "η": {"r²SCAN": 0.82, "LAK": 0.8, "HSE06": 0.83}}], "other_atoms_within_4_Å": {"columns": "the atom (and its neighbours), its distance from the defect in Å, C_Q in MHz in the perfect film in r²SCAN, the same here in r²SCAN, LAK and HSE06, and η here in r²SCAN", "rows": ["In 19 (5 O and 1 H, was 6 O) 1.92 -272 -255 -252 -269 0.41", "Ga 53 (4 O, was 5 O) 2.48 -18.6 -13.5 -13.6 -14.2 0.75", "O 143 (In3Ga) 2.54 -2.12 -2.59 -2.46 -2.65 0.24", "O 82 (In2Ga2) 2.58 -2.29 -2.94 -2.82 -3.06 0.27", "O 121 (InGa2) 2.63 5.07 5.14 4.78 5.38 0.32", "O 103 (In3Ga) 2.66 2.57 2.33 2.33 2.34 0.62", "O 113 (In2Ga) 2.68 5.63 5.73 5.36 5.97 0.02", "Ga 48 (4 O) 2.68 23.8 18.7 18.9 19.5 0.61", "Ga 69 (4 O) 2.75 -18.2 -17.3 -17.4 -18.1 0.74", "O 157 (InGa2) 2.78 5.44 5.21 -4.97 5.42 1.00", "O 160 (InGa2) 2.83 2.97 2.88 2.68 3.04 0.76", "O 120 (In2Ga) 3.08 6.12 6.14 5.75 6.38 0.44", "O 106 (In3Ga) 3.16 -2.43 3.70 3.46 3.88 0.76", "In 31 (5 O) 3.50 -311 -330 -327 -349 0.41", "O 122 (InGa2) 3.71 3.92 4.02 3.76 4.21 0.56", "O 126 (InGa2) 3.76 5.09 5.20 4.87 5.39 0.56", "In 23 (5 O) 3.80 -311 -300 -299 -317 0.49", "O 128 (In3Ga) 3.89 3.19 3.10 2.92 3.23 0.48", "In 29 (5 O) 3.90 206 177 176 189 0.80", "In 0 (6 O) 3.91 191 215 212 224 0.83", "In 17 (5 O) 3.92 309 315 312 331 0.64"]}, "run_times": ["r²SCAN ground state, with core levels and field gradients, in VASP, 2 runs (180 atoms): 501 to 729 s each on 16 vCPUs (Intel Xeon).", "LAK ground state, with core levels and field gradients, in VASP (180 atoms): 870 s on 16 vCPUs (AMD EPYC).", "HSE06 ground state, with core levels and field gradients, in VASP (180 atoms): 4,883 s on 16 vCPUs (AMD EPYC)."]}